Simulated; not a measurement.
{"formula": "Co5Ni2Ga", "space_group": "Amm2", "property": "orbital make-up of the electronic states", "method": {"name": "r²SCAN, with Löwdin's projections of the states", "program": "our DFT code", "known_error": "In our tests on 61 crystals, our DFT code and VASP agreed within 0.05 eV on a centre and 1 point on a share nine times in ten, but another choice of orbitals often changes a share by 10 to 60% of itself, and typically moves a centre by 0.1 eV, or by 0.3 for an early metal's d and 0.7 for a metal's p."}, "notes": ["Our DFT code projects the states on free atoms' orbitals, made orthogonal by Löwdin's method, and our own script averages over energy, so counts and shares are approximate.", "A shell's centre is the mean energy of the middle 80% of its filled states, over all its element's atoms, and its marks are the means around their 10% and 90% points. Its count includes its share of the bonds, so a formally empty shell has one too.", "Energies are from the Fermi level, and states are counted down to −12 eV, or −17 for Ga 4s and Ga 4p. A shell may have gaps between its marks, so its centre is a mean and needn't be a level. Weight in a distant band can pull a mark far out, and the centre too.", "Densities of states are of both spins, and are converged to about 5%, except beside narrow peaks and in dips. Those at the Fermi level are averaged over about 0.1 eV, so beside a steep edge they take in its tail.", "The rest of the states lies in shells that aren't named, such as most elements' outer s, or in no orbital, as between the atoms. Most metals' empty p shells aren't projected on, so their neighbours' counts and shares take in part of that weight.", "The remaining notes are on the crystal's structure and ground state.", "r²SCAN puts the magnetic metals Cr, Fe and Co too low in energy beside many of their compounds, so one that has been made can seem unstable, most of all where that element is among its competing phases.", "r²SCAN can give a metal moments that are too large, or that the real one lacks, and can choose the wrong order."], "values": {"filled_shells": {"Co 3d": {"electrons_per_atom": 7.7, "centre_eV": -2.78, "lower_mark_eV": -4.8, "upper_mark_eV": -0.8}, "Ni 3d": {"electrons_per_atom": 8.9, "centre_eV": -2.18, "lower_mark_eV": -4.2, "upper_mark_eV": -0.8}, "Ga 4s": {"electrons_per_atom": 1.3, "centre_eV": -8.03, "lower_mark_eV": -10.0, "upper_mark_eV": -3.0}, "Ga 4p": {"electrons_per_atom": 2.8, "centre_eV": -4.47, "lower_mark_eV": -7.1, "upper_mark_eV": -1.3}}, "states_at_the_fermi_level_per_eV_per_atom": 0.84, "mean_states_per_eV_per_atom_in_ranges_from_the_fermi_level": {"−1.5 to 0 eV": 1.28, "−0.3 to 0 eV": 0.8, "0 to 0.3 eV": 0.64, "0 to 1.5 eV": 0.92}, "shares_at_the_fermi_level_percent": {"Co 3d": 69, "Ni 3d": 19, "Ga 4p": 4, "Ga 4s": 1, "the rest": 8}, "states_at_the_fermi_level_per_eV_per_atom_of_its_element": {"Co 3d": 0.93, "Ni 3d": 0.63, "Ga 4s": 0.045, "Ga 4p": 0.24}}, "structure": {"cell": {"a": 4.059, "b": 4.92, "c": 8.793}, "sites": [["Co", "2a", 0, 0, 0], ["Co", "4d", 0, 0.2499, 0.2535], ["Co", "4e", 0.5, 0.2454, 0.9059], ["Ni", "2a", 0, 0, 0.4978], ["Ni", "2b", 0.5, 0, 0.1592], ["Ga", "2b", 0.5, 0, 0.652]], "relaxed_in": "r²SCAN", "starting_structure": "a calculated one from the Open Quantum Materials Database"}, "ground_state": {"method": "r²SCAN", "program": "our DFT code", "energy_above_hull_meV_per_atom": 84, "magnetic_order": "ferromagnetic"}, "notes_on_the_results": {"notes": ["Within 1.5 eV of the Fermi level the density of states, per eV and atom and averaged over about 0.1 eV, is highest (2.39) at −1.40 eV. Within 1.5 eV of the Fermi level it is lowest (0.43) at the upper end of that range."]}, "run_times": {"this_property": ["Our DFT code, r²SCAN single point with density of states (8 atoms, 576 k-points, 3,600-point k-mesh for the density of states, spin-polarised): 2.0 min on 16 vCPUs (AMD EPYC)."]}}